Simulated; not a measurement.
{"formula": "Ge3SbTe6", "space_group": "P2_1/m", "property": "band gap", "method": {"name": "HSE06, without phonons or spin–orbit coupling, but for the values that name the coupling", "program": "dft", "known_error": "In our tests HSE06 closed several narrow gaps, of up to 0.3 eV, and an optical one of 0.75 eV. A zero can also be false where the real crystal has a lower symmetry."}, "notes": ["The calculation keeps the crystal's symmetry, so it could miss a gap that needs orbitals or charges to order, or atoms to pair."], "caution": "The crystal's structure or ground state is in some doubt; see the notes after the results.", "structure": {"cell": {"a": 13.236, "b": 4.148, "c": 12.847, "beta": 122.54}, "sites": [["Ge", "2e", -0.0117, 0.25, 0.1563], ["Ge", "2e", 0.356, 0.25, 0.9213], ["Ge", "2e", 0.7966, 0.25, 0.5316], ["Sb", "2e", 0.3715, 0.25, 0.3204], ["Te", "2e", 0.1648, 0.25, 0.9607], ["Te", "2e", 0.3862, 0.25, 0.55], ["Te", "2e", 0.5542, 0.25, 0.8988], ["Te", "2e", 0.7492, 0.25, 0.2796], ["Te", "2e", 0.8102, 0.25, 0.776], ["Te", "2e", 1.0013, 0.25, 0.3717]], "relaxed_in": "r²SCAN+rVV10", "starting_structure": "a calculated one from the Alexandria database"}, "values": {"band_gap_eV": 0.0, "band_gap_with_spin_orbit_eV": 0.0}, "ground_state": {"method": "r²SCAN+rVV10", "program": "dft", "energy_above_hull_meV_per_atom": 97, "band_gap_eV": 0.0, "band_gap_with_spin_orbit_eV": 0.0, "magnetic_order": "none"}, "notes_on_the_results": {"notes": ["When HSE06 is made self-consistent with spin–orbit coupling, there is still no gap.", "The remaining notes are on the crystal's structure and ground state.", "The crystal's relaxation moved far from the starting structure."]}, "run_times": {"this_property": ["HSE06 single point with band energies (20 atoms, 36 k-points, bands at 10 k-points): 2.4 h on 32 vCPUs (AMD EPYC).", "r²SCAN+SOC single point with band energies (20 atoms, 48 k-points, with a search for the band edges over many further k-points): 51 s on 16 vCPUs (Intel Xeon).", "HSE06+SOC single point with band energies (20 atoms, 36 k-points, bands at 4 k-points): 24 min on 16 vCPUs (Intel Xeon).", "r²SCAN single point (20 atoms, 18 k-points): 11 s on 16 vCPUs (Intel Xeon).", "r²SCAN single point (20 atoms, 168 k-points): 28 s on 16 vCPUs (Intel Xeon).", "r²SCAN single point with band energies (20 atoms, 84 k-points, bands at 132 k-points): 1.7 min on 16 vCPUs (Intel Xeon).", "Together these used 85 vCPU-hours."]}}